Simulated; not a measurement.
{"formula": "CdInF3", "space_group": "C2/m", "property": "Bader charges", "method": {"name": "r²SCAN+rVV10, with Bader's analysis of the density", "program": "our DFT code", "known_error": "In our tests on over 100 crystals, our DFT code's and VASP's mean charges of an element differed by 0.01 e in the median, and by about 0.3 e at most, in perchlorates, where our DFT code's match a calculation with all the electrons."}, "notes": ["A Bader charge is not an oxidation state: in a salt it's usually smaller, and in an alloy it also counts how the atoms share the space.", "Our own script averages the atoms' charges, and gives any maximum of the density on a bond between two like atoms of a non-metal or metalloid to those atoms."], "caution": "The crystal's structure or ground state is in some doubt; see the notes after the results.", "values": {"mean_charges_e": {"Cd": 1.5, "In": 0.88, "F": -0.79}, "mean_basin_volumes_Å3": {"Cd": 14.2, "In": 25.9, "F": 13.9}}, "structure": {"cell": {"a": 13.164, "b": 3.582, "c": 7.438, "beta": 111.46}, "sites": [["Cd", "4i", 0.1238, 0, 0.4272], ["In", "4i", 0.368, 0, 0.0901], ["F", "4i", 0.067, 0, 0.6817], ["F", "4i", 0.2861, 0, 0.3864], ["F", "4i", 0.4363, 0, 0.7693]], "relaxed_in": "r²SCAN+rVV10", "starting_structure": "a calculated one from the Alexandria database"}, "ground_state": {"method": "r²SCAN+rVV10", "program": "our DFT code", "energy_above_hull_meV_per_atom": 56, "magnetic_order": "none"}, "notes_on_the_results": {"notes": ["The remaining notes are on the crystal's structure and ground state.", "At its size, the gap in r²SCAN+rVV10 is typically 20 to 40% too narrow, by our tests, and can be under half the real one."]}, "run_times": {"this_property": ["Our DFT code, r²SCAN+rVV10 single point with Bader charges (10 atoms, 240 k-points): 61 s on 4 vCPUs (Intel Xeon)."]}}